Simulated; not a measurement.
{"formula": "PdPt2Br6", "space_group": "C2/c", "property": "Bader charges", "method": {"name": "r²SCAN+rVV10, with Bader's analysis of the density", "program": "our DFT code", "known_error": "In our tests on over 100 crystals, our DFT code's and VASP's mean charges of an element differed by 0.01 e in the median, and by about 0.3 e at most, in perchlorates, where our DFT code's match a calculation with all the electrons."}, "notes": ["Sites are numbered by element in the order of the structure's list, and are given only where an element's atoms differ by 0.05 e or more.", "A Bader charge is not an oxidation state: in a salt it's usually smaller, and in an alloy it also counts how the atoms share the space.", "Our own script averages the atoms' charges, and gives any maximum of the density on a bond between two like atoms of a non-metal or metalloid to those atoms.", "The values leave out spin–orbit coupling."], "caution": "The crystal's structure or ground state is in some doubt; see the notes after the results.", "values": {"mean_charges_e": {"Pd": 0.45, "Pt": 0.36, "Br": -0.2}, "charges_of_unlike_sites_e": {"Br1": -0.22, "Br2": -0.16, "Br3": -0.21}, "mean_basin_volumes_Å3": {"Pd": 21.2, "Pt": 22.9, "Br": 29.5}}, "structure": {"cell": {"a": 10.958, "b": 11.734, "c": 7.905, "beta": 106.16}, "sites": [["Pd", "4e", 0, 0.1531, 0.25], ["Pt", "8f", 0.1005, 0.3794, 0.5939], ["Br", "8f", 0.096, 0.1717, 0.5688], ["Br", "8f", 0.108, 0.4133, 0.1141], ["Br", "8f", 0.2019, 0.1319, 0.1735]], "relaxed_in": "r²SCAN+rVV10", "starting_structure": "a calculated one from the Alexandria database"}, "ground_state": {"method": "r²SCAN+rVV10", "program": "our DFT code", "energy_above_hull_meV_per_atom": 60, "magnetic_order": "none"}, "notes_on_the_results": {"notes": ["The remaining notes are on the crystal's structure and ground state.", "The crystal's relaxation moved far from the starting structure.", "In our tests on compounds of Rh, Ir, Pd, Pt or Au with oxygen or a halogen, so narrow a gap in r²SCAN+rVV10 was typically 45 to 65% narrower than HSE06's, which may itself be too wide."]}, "run_times": {"this_property": ["Our DFT code, r²SCAN+rVV10 single point with Bader charges (18 atoms, 80 k-points): 29 s on 16 vCPUs (Intel Xeon)."]}}